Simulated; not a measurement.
{"formula": "BaSr3Pd", "space_group": "Cmc2_1", "property": "plasma frequency and Fermi velocity", "method": {"name": "r²SCAN+rVV10", "program": "The DFT code and BoltzTraP2 26.3.1", "known_error": "In our tests on 28 metals, its plasma frequencies missed the measured ones by 13% in the median and were mostly too high, most of all in the magnets Fe and FeSn, at 1.7 and 2.6 times the measured."}, "notes": ["BoltzTraP2 interpolated the bands from 560 irreducible k-points. The sums over the Fermi surface are at 300 K, without spin–orbit coupling. The plasma frequency is Drude's, unscreened. All electrons are taken to have one mean free path λ, which isn't calculated. Correlations that make electrons heavier are left out.", "These are the figures of the magnetic order that is given, and can change much with that order."], "caution": "The crystal's structure or ground state is in some doubt; see the notes after the results.", "structure": {"cell": {"a": 8.618, "b": 15.171, "c": 7.2}, "sites": [["Ba", "4a", 0, 0.0843, 0], ["Sr", "4a", 0, 0.4156, 0.4681], ["Sr", "8b", 0.2473, 0.3287, 0.9849], ["Pd", "4a", 0, 0.2503, 0.2389]], "relaxed_in": "r²SCAN+rVV10", "starting_structure": "a calculated one from the Open Quantum Materials Database"}, "values": {"plasma_frequency_eV": 1.64, "rms_fermi_velocity_1e5_m_per_s": 2.66, "resistivity_times_mean_free_path_1e-16_ohm_m2": 53.4, "lowest_plasma_frequency_eV": 1.4, "highest_plasma_frequency_eV": 1.88, "resistivity_times_mean_free_path_along_best_axis_1e-16_ohm_m2": 39.5, "resistivity_times_mean_free_path_along_worst_axis_1e-16_ohm_m2": 71.3, "spin_polarisation_of_current_percent": -22}, "ground_state": {"method": "r²SCAN+rVV10", "program": "dft", "energy_above_hull_meV_per_atom": 5, "magnetic_order": "ferromagnetic", "kind_of_order_is_decided_in_this_method": false}, "notes_on_the_results": {"notes": ["The plasma frequency is 1.88 eV along c, 1.60 along a and 1.40 along b, with a root mean square of 1.64.", "The resistivity times λ is 39.5 × 10⁻¹⁶ Ω m² along c, 59.6 along a and 71.3 along b, with a harmonic mean of 53.4.", "The mean plasma frequency is 1.02 eV for the majority spin and 1.28 eV for the minority spin, which add in squares. In these sums the two spins have 0.22 and 0.47 states per eV and atom, with root-mean-square velocities of 2.95 and 2.52 × 10⁵ m/s. With one relaxation time, the current's spin polarisation is 22%, in favour of the minority spin.", "The remaining notes are on the crystal's structure and ground state.", "The magnetic order is undecided, since no order with opposed spins was tried. DFT often gives a metal weak moments that the real one lacks, so this one's may not be real."]}, "run_times": {"this_property": ["r²SCAN+rVV10 single point with band energies, 7 runs (10 atoms, 192 k-points, spin-polarised): from 1.9 min (bands at 218 k-points) to 4.0 min (bands at 560 k-points) on 16 vCPUs, summing to 21 min.", "BoltzTraP2, band interpolation and Boltzmann transport, 4 runs (10 atoms): from 3 s (16 bands, 218 irreducible k-points) to 6 s (16 bands, 560 irreducible k-points) on 4 vCPUs (AMD EPYC), summing to 18 s.", "Together these used 5.6 vCPU-hours."]}}